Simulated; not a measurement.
{"formula": "Bi3B5O12", "space_group": "Pnma", "property": "Bader charges", "method": {"name": "r²SCAN+rVV10, with Bader's analysis of the density", "program": "our DFT code", "known_error": "In our tests on over 100 crystals, our DFT code's and VASP's mean charges of an element differed by 0.01 e in the median, and by about 0.3 e at most, in perchlorates, where our DFT code's match a calculation with all the electrons."}, "notes": ["Sites are numbered by element in the order of the structure's list, and are given only where an element's atoms differ by 0.05 e or more.", "A Bader charge is not an oxidation state: in a salt it's usually smaller, and in an alloy it also counts how the atoms share the space.", "Our own script averages the atoms' charges, and gives any maximum of the density on a bond between two like atoms of a non-metal or metalloid to those atoms.", "The values leave out spin–orbit coupling.", "The remaining notes are on the crystal's structure and ground state.", "Without spin–orbit coupling, a wide gap in r²SCAN+rVV10 of an oxide of Bi is typically within about 10% of the measured edge of absorption.", "With spin–orbit coupling a gap in r²SCAN+rVV10 is usually too narrow, so it needn't be nearer the real one than the gap without."], "caution": "The crystal's structure or ground state is in some doubt; see the notes after the results.", "structure": {"cell": {"a": 6.524, "b": 7.714, "c": 18.446}, "sites": [["Bi", "4c", 0.0374, 0.25, 0.1857], ["Bi", "8d", 0.0136, 0.5149, 0.5968], ["B", "4c", 0.2043, 0.25, 0.9888], ["B", "4c", 0.3315, 0.25, 0.4812], ["B", "4c", 0.4352, 0.25, 0.6109], ["B", "8d", 0.1285, 0.5954, 0.2313], ["O", "4c", 0.0291, 0.25, 0.0405], ["O", "4c", 0.1378, 0.25, 0.9141], ["O", "4c", 0.1849, 0.25, 0.4265], ["O", "4c", 0.276, 0.25, 0.5532], ["O", "4c", 0.3399, 0.25, 0.1476], ["O", "4c", 0.3789, 0.25, 0.7692], ["O", "8d", 0.1126, 0.5932, 0.1569], ["O", "8d", 0.1488, 0.057, 0.2666], ["O", "8d", 0.1739, 0.5914, 0.5011]], "relaxed_in": "r²SCAN+rVV10", "starting_structure": "a calculated one from the Materials Project"}, "values": {"mean_charges_e": {"Bi": 2.03, "B": 2.43, "O": -1.52}, "charges_of_unlike_sites_e": {"O1": -1.61, "O2": -1.63, "O3": -1.47, "O4": -1.62, "O5": -1.23, "O6": -1.65, "O7": -1.61, "O8": -1.49, "O9": -1.4}, "mean_basin_volumes_Å3": {"Bi": 18.7, "B": 1.4, "O": 14.1}}, "ground_state": {"method": "r²SCAN+rVV10", "program": "our DFT code", "energy_above_hull_meV_per_atom": 16, "magnetic_order": "none"}, "notes_on_the_results": {"notes": ["The remaining notes are on the crystal's structure and ground state.", "The ground state's band edges weren't searched for again with spin–orbit coupling, so its gap with that may be too wide."]}, "run_times": {"this_property": ["Our DFT code, r²SCAN+rVV10 single point with Bader charges (80 atoms, 48 k-points): 87 s on 16 vCPUs (AMD EPYC)."]}}